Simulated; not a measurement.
{"material": "Gd on InGaP₂(001)", "family": "semiconductors under one contact", "design": {"semiconductor": "InGaP2", "face": "(001)", "contact": "Gd"}, "name": "Gd on InGaP₂(001)", "semiconductor": "InGaP2", "semiconductor_face": "(001)", "contact": "Gd", "contact_structure": "hcp", "contact_space_group": "P6_3/mmc", "spin": "none, so any magnetic order is left out", "terminating_element": null, "segregated_element": null, "method": "Periodic cells of alternating semiconductor and contact, each with two interfaces and its own orientation of the contact, which takes the strain. The learned potential PET-MAD chose each cell's endings and arrangement. Our DFT code then relaxed all but the semiconductor's middle in r²SCAN (PAW, 480 eV). A barrier joins r²SCAN's Fermi level to the bulk's HSE06 band edges through the electrostatic potential in that middle, with spin–orbit coupling in the valence edge. It and the interface energy are means of the cell's two interfaces. The interface energy is against the bulk semiconductor and the strained contact, whose strain energy is the learned potential's, at the chemical potentials given, which are in the middle of any range that is left free, and against the pure element for any added atoms. That with no reservoir has each cell at the potentials that favour it least, of those that the two crystals allow with the difference between the two mixed elements held as given. A relaxation has settled once its forces are under 0.12 eV/Å and the next step promises under 0.03 eV, or once they are under 0.35 eV/Å and two steps have gained under 0.03 eV.", "check_against_measurements": {"summary": "The calculated electron barriers were compared with 84 published values, for cleanly laid metals and a few silicides on 16 semiconductors, and their difference between two semiconductors under one contact was 0.42 eV off (root mean square), or 0.38 eV without two partly finished cases. Diamond, SiC, GaN and ZnO were then set aside, as their barriers had been 0.6 to 1.2 eV off in separate checks of changing the contact, and on the other eleven it was 0.30 eV off, against 0.58 eV for predicting none, with barriers that were 0.16 eV too low on average, and nearly 0.4 eV on ZnS, ZnTe and CdTe. The difference between two contacts on one III–V crystal was worse than predicting none, and so was that between two nitrides or other such compounds on Si or Ge. On Ge, counting a later comparison, six of the seven contacts that were calculated under 0.35 eV measure 0.49 to 0.60. The ordered alloys, InAs, GaSb, AlSb, AlP, BP, BAs, BeTe, CdSe, the polar faces of CdS, compound contacts on any of these but Si and Ge, hole barriers, interface energies and the effect of changing the face are unchecked.", "properties": {"electron barrier": {"bar": "missed, with an error in a change of 0.42 eV, against a bar of 0.40 and 1.50 for predicting no change, once two partly finished cases are counted", "least_change_taken_as_resolved": "0.45 eV"}}, "failed": {"a barrier's change between two contacts on one III–V crystal": "an error in a change of 0.22 eV, against a bar of 0.40 and 0.17 for predicting no change", "a barrier's change between two nitrides or other such compounds on Si or Ge": "an error in a change of 0.36 eV, against a bar of 0.40 and 0.26 for predicting no change"}}, "known_limit": "Where our DFT code holds a lanthanide's 4f shell in the core, it uses pslibrary's PAW files with an added f projector. That projector was set by agreement with VASP, so a repeat in VASP isn't wholly independent.", "notes": ["the 4f electrons of Gd are held in the core, as for a trivalent atom", "every interface is clean and at 0 K; the search lets the outer 3 to 4 Å of each crystal mix, which for a reactive metal can take up most or all of the contact, as that may be only 11 Å thick", "the search is short and can miss the lowest arrangement, and the barriers have no image lowering or band bending", "the k-mesh is shifted to leave out the zone's centre, so states at a band's very edge aren't sampled; a negative barrier means that the Fermi level lies in the band, and its size is rough", "VASP supplied the band edges' small steps from the k-mesh to the true extrema, and the spin–orbit shift", "the learned potential was given Y in place of Gd", "the two mixed elements' chemical potentials differ as the energies of formation of InP and GaP do, or as nearly as the contact allows", "InGaP₂ is an ordered crystal, which stands for the alloy with equal parts"], "caution": "Some of these results are doubtful; see the notes after them.", "electron_barrier_eV": 0.46, "hole_barrier_eV": 1.27, "hse06_band_gap_eV": 1.73, "interface_energy_J_per_m2": -3.91, "interface_energy_with_no_reservoir_J_per_m2": -3.7, "values_are": "means over the cells", "cells_without_a_result": 0, "barrier_standard_error_eV": 0.28, "barrier_standard_error_is": "from the difference between a cell's two interfaces", "chemical_potentials_against_the_elements_eV": {"In": -0.35, "Ga": -0.64, "P": -0.35, "Gd": 0.0}, "cells": [{"contact_face": "(10-10)", "contact_strains_percent": [-2.4, -5.4], "area_angstrom2": 96.1, "formula": "Ga24Gd50In24P55", "electron_barrier_eV": 0.46, "hole_barrier_eV": 1.27, "interface_energy_J_per_m2": -3.91, "rough_electron_barriers_at_the_semiconductors_upper_and_lower_faces_from_the_field_in_its_middle_eV": [0.74, 0.19], "depth_of_the_deepest_atom_whose_bonding_differs_from_the_bulks_angstrom": 4.5, "k_mesh": [4, 4, 1], "largest_force_eV_per_angstrom": 0.153, "relaxation_settled": false, "thickest_mixed_layer_angstrom": 8.5, "contact_atoms": 50, "contact_atoms_over_3.6_angstrom_from_the_semiconductors": 6, "structure_from_the_learned_potential": {"lattice_angstrom": [[4.002, 8.004, 0.0], [-8.004, 8.004, 0.0], [0.619, -1.884, 39.881]], "species": ["P", "Gd", "Gd", "Gd", "P", "Gd", "P", "P", "Gd", "P", "Gd", "Gd", "Gd", "Gd", "In", "In", "Gd", "P", "Gd", "In", "P", "In", "In", "In", "Gd", "Gd", "Gd", "Gd", "P", "P", "P", "P", "P", "P", "Ga", "Ga", "Ga", "Ga", "Ga", "Ga", "P", "P", "P", "P", "P", "P", "In", "In", "In", "In", "In", "In", "P", "P", "P", "P", "P", "P", "Ga", "Ga", "Ga", "Ga", "Ga", "Ga", "P", "P", "P", "P", "P", "P", "In", "In", "In", "In", "In", "In", "P", "P", "P", "P", "P", "P", "Ga", "Ga", "Ga", "Ga", "Ga", "Ga", "P", "P", "P", "P", "P", "P", "In", "In", "In", "In", "In", "In", "P", "P", "P", "Gd", "Gd", "P", "Ga", "Gd", "Gd", "P", "Ga", "Ga", "Gd", "Ga", "P", "Ga", "P", "P", "Gd", "Gd", "Gd", "Gd", "Gd", "P", "Gd", "Gd", "Ga", "P", "P", "P", "Gd", "Gd", "Gd", "Gd", "Gd", "Gd", "Gd", "Gd", "Gd", "Gd", "Gd", "Gd", "Gd", "Gd", "Gd", "Gd", "Gd", "Gd", "Gd", "Gd", "Gd", "Gd", "Gd"], "cartesian_positions_angstrom": [[1.559, 6.685, -17.198], [-1.122, 10.449, -15.382], [-4.146, 9.305, -16.35], [-3.422, 15.38, -15.96], [-3.835, 6.753, -15.092], [-2.288, 4.485, -14.441], [-3.181, 12.461, -15.646], [0.467, 4.434, -14.046], [1.27, 7.036, -14.298], [1.183, 9.808, -14.132], [-1.637, 13.394, -13.379], [-0.17, 1.718, -13.503], [-2.232, 8.038, -13.113], [-4.758, 11.655, -13.339], [-5.34, 8.534, -13.411], [-4.088, 14.694, -12.134], [-0.28, 4.985, -11.492], [-2.25, 10.815, -12.394], [0.353, 10.649, -11.638], [-3.456, 5.83, -11.173], [-6.472, 10.635, -11.396], [1.231, 7.656, -11.131], [-0.934, 1.862, -10.455], [-2.115, 8.805, -10.082], [-5.941, 8.271, -9.851], [-2.14, 12.401, -9.856], [-5.921, 11.987, -9.127], [-2.123, 4.225, -8.699], [0.075, 5.893, -8.628], [-0.12, 10.203, -8.655], [-4.184, 6.107, -8.495], [-3.993, 14.011, -8.562], [-3.95, 10.042, -8.528], [0.184, 1.968, -8.175], [-4.357, 4.02, -7.05], [-3.958, 8.068, -7.034], [-3.882, 12.114, -7.038], [-0.021, -0.116, -6.994], [0.078, 4.08, -6.84], [0.018, 8.025, -7.306], [-2.091, 12.003, -5.611], [-5.977, 7.996, -5.714], [-5.9, 12.01, -5.705], [1.937, 8.002, -5.788], [-2.088, 4.009, -5.756], [-1.925, 8.008, -5.8], [-2.001, 10.005, -4.164], [-6.003, 6.003, -4.164], [-6.003, 10.005, -4.164], [2.001, 6.003, -4.164], [-2.001, 2.001, -4.164], [-2.001, 6.003, -4.164], [0.0, 10.005, -2.616], [-4.002, 6.003, -2.616], [-4.002, 10.005, -2.616], [-4.002, 14.007, -2.616], [0.0, 2.001, -2.616], [0.0, 6.003, -2.616], [-4.002, 4.002, -1.308], [-4.002, 8.004, -1.308], [-4.002, 12.006, -1.308], [0.0, 0.0, -1.308], [0.0, 4.002, -1.308], [0.0, 8.004, -1.308], [-2.001, 12.006, 0.0], [-6.003, 8.004, 0.0], [-6.003, 12.006, 0.0], [2.001, 8.004, 0.0], [-2.001, 4.002, 0.0], [-2.001, 8.004, 0.0], [-2.001, 10.005, 1.549], [-6.003, 6.003, 1.549], [-6.003, 10.005, 1.549], [2.001, 6.003, 1.549], [-2.001, 2.001, 1.549], [-2.001, 6.003, 1.549], [0.0, 10.005, 3.098], [-4.002, 6.003, 3.098], [-4.002, 10.005, 3.098], [-4.002, 14.007, 3.098], [0.0, 2.001, 3.098], [0.0, 6.003, 3.098], [-4.002, 4.002, 4.406], [-4.002, 8.004, 4.406], [-4.002, 12.006, 4.406], [0.0, 0.0, 4.406], [0.0, 4.002, 4.406], [0.0, 8.004, 4.406], [-2.004, 11.989, 5.742], [-5.997, 7.742, 5.674], [-5.988, 12.061, 5.723], [2.021, 8.064, 5.761], [-2.014, 4.006, 5.734], [-2.017, 8.07, 5.71], [-6.327, 9.853, 6.879], [2.202, 6.09, 7.324], [-1.442, 2.069, 7.332], [-2.354, 13.805, 7.475], [-2.063, 6.09, 7.221], [-1.919, 10.028, 7.351], [-4.189, 9.876, 8.714], [-0.116, 5.985, 8.915], [0.188, 10.139, 8.859], [1.428, 3.744, 9.236], [-6.269, 8.127, 9.604], [-4.097, 6.203, 9.26], [-4.17, 13.713, 9.752], [1.612, 7.956, 10.034], [-2.199, 4.281, 10.014], [-0.508, 2.018, 10.322], [-2.878, 8.225, 10.148], [-1.704, 12.873, 10.92], [-3.9, 10.798, 11.301], [-0.591, 10.5, 11.16], [-5.54, 8.589, 12.156], [-6.859, 10.5, 11.977], [1.87, 7.506, 12.725], [-1.448, 5.196, 12.69], [-3.491, 14.633, 12.787], [-3.814, 6.583, 12.419], [-0.835, 8.102, 13.05], [-1.793, 2.395, 12.989], [1.254, 4.875, 13.538], [-4.058, 12.01, 13.796], [-1.298, 11.732, 13.757], [-5.37, 9.579, 14.727], [-0.135, 2.698, 15.494], [-3.137, 7.807, 14.814], [-7.014, 7.402, 15.515], [0.238, 9.841, 14.985], [2.16, 7.813, 15.428], [-1.609, 5.602, 15.474], [-4.695, 6.752, 16.962], [0.938, 4.451, 17.452], [-1.886, 9.349, 16.648], [-3.762, 12.921, 16.371], [-2.519, 2.859, 17.266], [0.57, 7.618, 18.4], [-4.601, 10.172, 18.639], [0.434, 6.764, 21.354], [-1.517, 12.016, 19.244], [4.256, 8.698, 17.977], [-2.198, 5.508, 19.622], [-1.825, 8.856, 20.437], [-4.678, 13.734, 19.93], [1.744, 9.872, 20.73], [-5.519, 7.376, 20.726], [0.767, 3.343, 20.528], [-3.852, 10.914, 21.817], [2.834, 7.708, 23.171], [-0.401, 11.663, 22.642], [-6.46, 9.683, 23.387], [-0.879, 4.887, 23.282]]}, "structure_relaxed_in_r2scan": {"lattice_angstrom": [[4.002, 8.004, 0.0], [-8.004, 8.004, 0.0], [0.634, -2.094, 39.858]], "species": ["P", "Gd", "Gd", "Gd", "P", "Gd", "P", "P", "Gd", "P", "Gd", "Gd", "Gd", "Gd", "In", "In", "Gd", "P", "Gd", "In", "P", "In", "In", "In", "Gd", "Gd", "Gd", "Gd", "P", "P", "P", "P", "P", "P", "Ga", "Ga", "Ga", "Ga", "Ga", "Ga", "P", "P", "P", "P", "P", "P", "In", "In", "In", "In", "In", "In", "P", "P", "P", "P", "P", "P", "Ga", "Ga", "Ga", "Ga", "Ga", "Ga", "P", "P", "P", "P", "P", "P", "In", "In", "In", "In", "In", "In", "P", "P", "P", "P", "P", "P", "Ga", "Ga", "Ga", "Ga", "Ga", "Ga", "P", "P", "P", "P", "P", "P", "In", "In", "In", "In", "In", "In", "P", "P", "P", "Gd", "Gd", "P", "Ga", "Gd", "Gd", "P", "Ga", "Ga", "Gd", "Ga", "P", "Ga", "P", "P", "Gd", "Gd", "Gd", "Gd", "Gd", "P", "Gd", "Gd", "Ga", "P", "P", "P", "Gd", "Gd", "Gd", "Gd", "Gd", "Gd", "Gd", "Gd", "Gd", "Gd", "Gd", "Gd", "Gd", "Gd", "Gd", "Gd", "Gd", "Gd", "Gd", "Gd", "Gd", "Gd", "Gd"], "cartesian_positions_angstrom": [[1.468, 7.043, -17.208], [-1.362, 10.443, -15.17], [-4.415, 9.328, -16.329], [-3.626, 15.209, -15.973], [-4.021, 6.778, -15.203], [-2.331, 4.731, -14.33], [-3.6, 12.176, -16.211], [0.444, 4.702, -14.072], [1.091, 7.364, -14.322], [1.216, 10.098, -14.263], [-1.527, 13.358, -13.325], [-0.099, 2.01, -13.744], [-2.529, 8.04, -13.08], [-4.737, 11.811, -13.421], [-5.468, 8.578, -13.302], [-4.03, 14.891, -12.894], [-0.16, 5.254, -11.412], [-2.262, 10.809, -12.4], [0.323, 10.166, -11.603], [-3.424, 5.538, -11.142], [-6.381, 10.62, -11.516], [2.115, 7.272, -10.784], [-0.728, 1.964, -10.571], [-2.098, 8.492, -10.028], [-5.881, 8.135, -9.966], [-2.049, 12.154, -9.751], [-5.925, 11.994, -9.177], [-2.026, 4.028, -8.738], [0.036, 5.888, -8.465], [-0.152, 10.098, -8.603], [-4.147, 6.002, -8.51], [-3.949, 14.09, -8.658], [-3.937, 9.926, -8.583], [0.196, 2.03, -8.182], [-4.242, 3.986, -7.024], [-3.978, 8.005, -7.068], [-3.895, 12.053, -7.088], [-0.012, -0.066, -7.045], [0.078, 4.1, -6.775], [0.004, 7.998, -7.21], [-2.071, 12.001, -5.654], [-5.993, 7.99, -5.733], [-5.878, 12.02, -5.694], [1.969, 8.001, -5.773], [-2.07, 4.003, -5.711], [-1.966, 7.999, -5.772], [-2.001, 10.005, -4.164], [-6.003, 6.003, -4.164], [-6.003, 10.005, -4.164], [2.001, 6.003, -4.164], [-2.001, 2.001, -4.164], [-2.001, 6.003, -4.164], [0.0, 10.005, -2.616], [-4.002, 6.003, -2.616], [-4.002, 10.005, -2.616], [-4.002, 14.007, -2.616], [0.0, 2.001, -2.616], [0.0, 6.003, -2.616], [-4.002, 4.002, -1.308], [-4.002, 8.004, -1.308], [-4.002, 12.006, -1.308], [0.0, 0.0, -1.308], [0.0, 4.002, -1.308], [0.0, 8.004, -1.308], [-2.001, 12.006, 0.0], [-6.003, 8.004, 0.0], [-6.003, 12.006, 0.0], [2.001, 8.004, 0.0], [-2.001, 4.002, 0.0], [-2.001, 8.004, 0.0], [-2.001, 10.005, 1.549], [-6.003, 6.003, 1.549], [-6.003, 10.005, 1.549], [2.001, 6.003, 1.549], [-2.001, 2.001, 1.549], [-2.001, 6.003, 1.549], [0.0, 10.005, 3.098], [-4.002, 6.003, 3.098], [-4.002, 10.005, 3.098], [-4.002, 14.007, 3.098], [0.0, 2.001, 3.098], [0.0, 6.003, 3.098], [-4.002, 4.002, 4.406], [-4.002, 8.004, 4.406], [-4.002, 12.006, 4.406], [0.0, 0.0, 4.406], [0.0, 4.002, 4.406], [0.0, 8.004, 4.406], [-1.994, 11.986, 5.733], [-6.004, 7.789, 5.675], [-5.99, 12.068, 5.715], [2.018, 8.081, 5.73], [-2.015, 4.026, 5.716], [-2.006, 8.077, 5.721], [-6.386, 9.882, 6.929], [2.229, 6.111, 7.307], [-1.446, 2.08, 7.319], [-2.358, 13.804, 7.46], [-2.026, 6.087, 7.225], [-1.889, 10.038, 7.366], [-4.118, 9.899, 8.705], [-0.082, 5.99, 8.875], [0.241, 10.071, 8.831], [1.523, 3.783, 9.264], [-6.231, 8.148, 9.538], [-4.087, 6.191, 9.209], [-4.058, 13.718, 9.792], [1.702, 7.904, 10.049], [-2.139, 4.26, 9.978], [-0.421, 2.006, 10.333], [-2.898, 8.204, 10.063], [-1.56, 12.871, 10.862], [-3.796, 10.739, 11.401], [-0.454, 10.471, 11.113], [-5.522, 8.53, 12.12], [-6.776, 10.467, 11.961], [1.962, 7.458, 12.765], [-1.367, 5.162, 12.631], [-3.398, 14.518, 12.836], [-3.71, 6.603, 12.364], [-0.774, 8.114, 13.017], [-1.644, 2.357, 13.012], [1.412, 4.817, 13.564], [-3.812, 11.807, 14.029], [-1.023, 11.772, 13.652], [-5.422, 9.443, 14.679], [-0.074, 2.723, 15.526], [-3.098, 7.78, 14.826], [-6.97, 7.271, 15.582], [0.274, 9.754, 14.984], [2.192, 7.743, 15.501], [-1.448, 5.634, 15.353], [-4.549, 6.569, 16.896], [0.838, 4.451, 17.601], [-2.092, 9.78, 16.419], [-3.866, 12.913, 16.626], [-2.606, 3.047, 17.13], [-0.011, 7.621, 18.133], [-4.824, 9.886, 18.529], [0.152, 6.912, 21.422], [-1.268, 11.934, 19.265], [4.183, 8.809, 17.891], [-2.237, 5.342, 19.73], [-2.266, 8.815, 20.537], [-5.17, 14.266, 19.849], [1.528, 9.664, 20.29], [-5.938, 7.252, 20.7], [0.607, 3.233, 20.642], [-3.787, 11.639, 21.149], [2.95, 7.856, 22.986], [-0.377, 11.126, 22.643], [-5.917, 10.087, 23.345], [-0.962, 4.792, 23.269]]}}], "notes_on_the_results": {"notes": ["in cell 1 the two interfaces together are rich in the semiconductor's anions, as the search could choose among a face's endings and add atoms; a real contact with fewer to draw on could have another barrier", "the relaxation of cell 1 stopped before it had settled, so those values aren't a fully relaxed interface's", "in its cell the two crystals have mixed, so the interface isn't abrupt: the barrier there is that of the mixed layer found, and not of the contact's own crystal and face, and the interface energy includes the heat of that reaction, as far as this thin cell and short search let it go", "the search could add or remove atoms at the chemical potentials given, as if from a reservoir, and the interface energy includes what that gained; had the two crystals been their only source, with pure elements left over or the alloy's proportions shifted, the same cells would give −3.70 J/m², or less if those elements reacted in turn", "in cell 1 the thin contact has sheared, changed its structure or lost its order, as most atoms in its middle have left its crystal's sites, and the interface energy includes what that gained", "along (001) this ordered alloy is a stack of pure planes, and the search tried only three of each face's four endings, so which parent compound's layer meets the contact, and a surplus of up to a plane, may come from that limit or from only a slight preference"]}, "run_times": ["structure search with the learned potential PET-MAD, 2 runs (91 to 153 atoms): 344 to 418 s each on 16 vCPUs (AMD EPYC, Intel Xeon).", "r²SCAN relaxation in our DFT code (153 atoms): 4,761 s on 16 vCPUs (Intel Xeon).", "r²SCAN single point in our DFT code (153 atoms): 621 s on 60 vCPUs (AMD EPYC)."]}